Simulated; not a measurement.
{"what": "Modifying a surface, as before an etch: added HBr, on bare InP(110)", "coverage": "1 HBr molecule in the cell, which is 0.7 per nm², or 1/6 for each (1×1) cell of the unreconstructed face", "series": "The coverage changes, through 1, 3, 6, 9 and 12 in the cell.", "method": "Plane-wave PAW DFT in our DFT code, with a smooth cutoff centred on 570 eV, a Γ-centred 3×3 mesh, a dipole correction, and Gaussian smearing of 0.02 eV, extrapolated to zero. Slabs and gases were relaxed in r²SCAN+rVV10. RPBE, rev-vdW-DF2 and HSE06 are single points on the r²SCAN+rVV10 structures and lattice, and of those only rev-vdW-DF2 has dispersion. The cell keeps the untreated lattice, so a modified layer can be strained. Energies have no zero-point, thermal or spin–orbit terms, and none is a barrier. Each slab's energy had a search for lower electronic states, spin-polarised ones included (a lighter one in HSE06). Each gas is the lowest of a few shapes, in each functional's own lowest spin, which needn't be the measured ground state.", "starting_surface": "In₃₀P₃₀, over 147.0 Å². The slab was cut from the bulk crystal, with 5 atomic layers and a bare, relaxed back. The lowest 2 are held.", "search": "Basin hopping with short anneals, on the learned potentials PET-MAD-XS and PET-MAD-S (1.6), which have no spin, tried 4,701 structures, with the added atoms on the surface, in its bonds and beneath it. The lowest structures on like materials and with other added elements were also tried here, first on a learned potential. The surface's own atoms could move, but none was added or lost. A structure didn't count if a molecule had come off (but for a hydride that hydrogen bonds hold), if two like added atoms had bonded, if one lay among the held atoms, or if it stood over 6 Å above the starting top. DFT calculated 11 of them and relaxed 6, with PET-MAD-S choosing the optimiser's steps. The lowest in this cell needn't be the real surface's form, nor one that it can reach.", "known_errors": "This kind's check against measurements passed for structures, and missed for energies and levels. In r²SCAN+rVV10, 25 bond lengths of adatoms on metals, Si and Ge were off by a mean 1.3% (0.03 Å), and the commonest site was right in all 30 layers, though for I on Ni(100) the lowest structure was a rebuilt one, and not the measured overlayer. It overbound H, O, Cl and I on metals by a mean 12% of the bond to the free atom (0.41 eV in 14 cases, against a mark of 8%), and by 28% in the four with a halogen. On those 14, rev-vdW-DF2 erred by 12% and RPBE by 5%. They take the lowest calculated coverage, which can be below the measured one. In r²SCAN+rVV10, eight changes of a work function, ionisation energy or electron affinity were off by a mean 38% (0.51 eV, against a mark of 25%), and 11 of 12 measured signs were right. The largest error was 87% (2.6 eV), for O on diamond, where the search found a rebuilt layer that the real surface needn't have. No binding energy was checked on a semiconductor. Against nine measured enthalpies of reactions among main-group gases, the bare electronic energies were off by a mean 2% (0.16 eV) in r²SCAN+rVV10, 8% in RPBE, 5% in rev-vdW-DF2 and 2% in HSE06. Against four of tungsten's fluorides, which also lack spin–orbit coupling, r²SCAN+rVV10 overbound by a mean 7% (0.9 eV). Removal energies haven't been checked against measurements, and aren't etch rates. They can jump by several eV between coverages, with how well the hole heals. Of about 1,600 whose remaining atoms another calculation also reached, a fifth were over 10% lower with the rest in its lowest known form. RPBE's removal energies can be far below the others'. In one test each on Si, TiN and HfO₂, relaxing the slabs in RPBE at its own volume raised them by 1, 5 and 19% (up to 0.65 eV), which closed under a fifth of that difference. A second search, twice as hard and from another seed, ended over 0.05 eV a cell above or below the first in 3 of 78 plain overlayers, and in 33 of 76 rebuilt layers. Those 33 differed by a median 3% of the mean reaction energy (0.04 eV), and four by over 10%. On the same structures and one k-point, VASP differed from our DFT code by a mean 0.7% in both 173 reaction energies (0.01 eV) and 100 removal energies (0.03 eV).", "lowest_structure_in_r²SCAN+rVV10": "The added atoms lie on the surface, and break none of its back bonds. Still whole: 0 of the 1 HBr.", "reaction_energies_eV (negative is downhill)": [{"reaction": "HBr(g) → HBr(surface, split or whole)", "mean_from_the_starting_surface": {"r²SCAN+rVV10": -1.74, "RPBE": -1.16, "rev-vdW-DF2": -1.56, "HSE06": -1.5}, "methods_on_its_sign": "they agree"}], "taking_off_an_atom": {"about": "The energy to take one atom of the surface into the gas, alone or with ligands from within 5 Å. PET-MAD-S ranked up to 12 unlike atoms that have enough within that reach, mostly with only their own and the nearest others, and DFT relaxed what the easiest of those left behind. That had no further search, so each value is an upper bound on its reaction's energy in this cell. A lone atom was taken from a modified site. Bonds and moves are net changes, since a like atom can drop into the hole. Only these products were tried.", "from_this_surface": [{"leaves_as": "InBr(g)", "its_unpaired_electrons_in_r²SCAN+rVV10": 0, "energy_eV": {"r²SCAN+rVV10": 2.98, "RPBE": 1.56, "rev-vdW-DF2": 2.24, "HSE06": 2.54}, "methods_on_the_sign": "they agree", "bonds_cut": {"In–P": 3}, "net_bonds_gained_by_the_rest": {"P–P": 1}, "its_ligands": "It had 1 of its 1 ligand already.", "atoms_tried": 4, "largest_move_of_the_rest_Å": 1.67}], "from_the_starting_surface": [{"leaves_as": "In(g)", "its_unpaired_electrons_in_r²SCAN+rVV10": 1, "energy_eV": {"r²SCAN+rVV10": 5.54, "RPBE": 4.17, "rev-vdW-DF2": 4.62, "HSE06": 5.3}, "methods_on_the_sign": "they agree", "bonds_cut": {"In–P": 3}, "net_bonds_gained_by_the_rest": {"P–P": 2, "In–P": -2}, "atoms_tried": 2, "largest_move_of_the_rest_Å": 1.55, "with_the_rest_in_its_lowest_known_form": {"about": "Another calculation reached a lower structure of the remaining atoms, by taking InO off the surface with added O (1 in the cell). Getting there from this one may take several hops, which weren't calculated.", "energy_eV": {"r²SCAN+rVV10": 5.02, "RPBE": 3.9, "rev-vdW-DF2": 4.41, "HSE06": 4.75}}}]}, "the_modified_layer": {"about": "All in r²SCAN+rVV10, as means over each group. For the surface's own atoms, two numbers are the values before and after the modification. Bonds are judged by distance. A back bond joins two of the starting surface's atoms, other than H and terminal groups, and counts as broken once it's 25% longer or another atom has gone into it. ICOHP (more negative for a stronger covalent bond, and not a bond energy) and the bond order ICOBI come from our DFT code's own, still provisional projection, and compare only between bonds of the same elements. Bader's charges are left out where their basins are in doubt. Löwdin's depend on the projection, and show only trends.", "added_atoms": [{"atoms": "1 Br, bonded to 1 In", "height_over_those_Å": 2.04, "Bader_charge_e": -0.58, "Löwdin_charge_e": -0.31, "Br–In": {"length_Å": 2.518, "ICOHP_eV": -5.11, "ICOBI": 0.84}}, {"atoms": "1 H, bonded to 1 P", "height_over_those_Å": 1.11, "Bader_charge_e": -0.48, "Löwdin_charge_e": 0.07, "H–P": {"length_Å": 1.416, "ICOHP_eV": -6.44, "ICOBI": 0.96}}], "lowest_and_highest_added_atom_over_the_starting_top_Å": [0.73, 1.82], "mean_distance_to_the_nearest_like_added_atom_Å": {"Br": 11.77, "H": 11.77}, "the_surface's_atoms": [{"atoms": "1 In, bonded to 1 Br of the added atoms", "rise_Å": 0.42, "Bader_charge_e": [0.87, 1.08], "change_of_Löwdin_charge_e": -0.02, "back_bonds_an_atom": {"before": 3.0, "kept": 3.0}, "kept_back_bonds": {"to": "P", "length_Å": [2.512, 2.569], "ICOHP_eV": [-4.89, -4.3], "ICOBI": [0.911, 0.753]}}, {"atoms": "1 P, bonded to 1 H of the added atoms", "rise_Å": -0.38, "Bader_charge_e": [-0.82, -0.15], "change_of_Löwdin_charge_e": 0.18, "back_bonds_an_atom": {"before": 3.0, "kept": 3.0}, "kept_back_bonds": {"to": "In", "length_Å": [2.528, 2.579], "ICOHP_eV": [-4.8, -4.24], "ICOBI": [0.915, 0.746]}}], "broken_back_bonds_in_the_cell": 0}, "levels_eV": {"about": "The edges are the highest filled and lowest empty levels on the mesh, from the vacuum over the top face. The whole slab's are often states of its untreated back, so the upper half's take only levels with a third or more of their weight above about the starting slab's middle, and can jump by 1 eV or more as a level crosses that share. They are a thin slab's, which may be surface states, and aren't the bulk's ionisation energy or electron affinity.", "edges": {"r²SCAN+rVV10": {"before": {"whole_slab": [-5.41, -4.01], "upper_half": [-5.41, -4.01]}, "after": {"whole_slab": [-5.71, -4.24], "upper_half": [-5.71, -4.24]}}, "HSE06": {"before": {"whole_slab": [-5.6, -3.83], "upper_half": [-5.6, -3.83]}, "after": {"whole_slab": [-5.91, -4.08], "upper_half": [-5.91, -4.08]}}}, "rise_of_the_vacuum_level_over_the_held_atoms'_potential": {"r²SCAN+rVV10": 0.29, "RPBE": 0.29, "rev-vdW-DF2": 0.28, "HSE06": 0.3}}, "other_structures": {"others_that_r²SCAN+rVV10_relaxed_to_within_0.01_to_0.2_eV_a_cell": 2, "some_with_other_sites_or_bonds (which needn't be the next lowest)": [{"r²SCAN+rVV10_energy_above_this_one_eV_a_cell": 0.34, "added_atoms": "1 Br bonded to 2 In; 1 H bonded to 1 P. Broken bonds of the surface's own: 0."}, {"r²SCAN+rVV10_energy_above_this_one_eV_a_cell": 0.46, "added_atoms": "1 Br bonded to 1 In; 1 H bonded to 1 P, with at least one of those over 0.6 Å above it. Broken bonds of the surface's own: 0."}]}, "structure": {"about": "Relaxed in r²SCAN+rVV10, in Cartesian Å, and without its 36 deepest atoms.", "cell": [[12.486, 0.0, 0.0], [0.0, 11.772, 0.0], [0.0, 0.0, 28.0]], "added": ["Br 4.23 10.38 12.59", "H 6.36 2.23 11.51"], "others": ["P 2.06 1.71 10.82", "P 10.43 1.69 10.81", "P 6.26 7.54 10.80", "P 2.06 7.55 10.79", "P 10.42 7.53 10.76", "In 3.94 0.05 10.55", "P 6.21 1.37 10.40", "In 0.03 0.43 10.18", "In 4.16 6.33 10.16", "In 8.51 0.32 10.11", "In 8.32 6.31 10.11", "In 0.01 6.28 10.11", "In 6.20 8.81 8.58", "In 2.10 2.88 8.56", "In 2.09 8.81 8.55", "In 10.43 8.80 8.54", "In 10.42 2.93 8.53", "P 0.01 10.31 8.50", "P 4.15 10.32 8.49", "P 4.14 4.43 8.48", "P 8.34 4.41 8.46", "P 0.02 4.38 8.46", "P 8.33 10.25 8.44", "In 6.23 3.00 8.41"]}, "beyond_DFT": {"method": "The RPA is exact exchange and the random-phase approximation's correlation on PBEsol's orbitals, in our DFT code, as single points without spin on the r²SCAN+rVV10 structures, and rSE adds renormalised single excitations. The slabs have one shifted k-point, or 2×2 where that needed a large correction, and 10 Å or more of vacuum, and the response a cutoff of 200 eV, with our DFT code's own corrections for the mesh and that cutoff. A 2×2 mesh moved three such energies by at most 2%, and six with large corrections by 1 to 22% (about 0.02 eV at most). 400 eV moved three on Si(100) by about 1%. These values haven't been checked against measurements.", "k_mesh": "1×1", "reaction": "HBr(g) → HBr(surface, split or whole)", "mean_from_the_starting_surface_eV": {"RPA": -1.55, "RPA+rSE": -1.67}}, "run_times": ["r²SCAN+rVV10 relaxation of the starting surface in our DFT code, with other functionals' single points (60 atoms): 1,436 s on 16 vCPUs (AMD EPYC 9755).", "r²SCAN+rVV10 relaxations of a gas in our DFT code, with other functionals' single points, 3 runs (1 to 2 atoms): 320 to 830 s each on 8 vCPUs (AMD EPYC, Intel Xeon).", "relaxations with the treatment undone, on the learned potential PET-MAD-S (1.6): 33 s on 16 vCPUs (AMD EPYC).", "r²SCAN+rVV10 relaxations of the surfaces that products leave behind, in our DFT code, with other functionals' single points, 2 runs (59 to 60 atoms): 582 to 3,367 s each on 16 vCPUs (AMD EPYC).", "HSE06 single points in our DFT code, from r²SCAN+rVV10's states (59 atoms): 3,872 s on 32 vCPUs (AMD EPYC 9755).", "basin hopping on the learned potentials PET-MAD-XS and PET-MAD-S (1.6), 2 runs (62 atoms): 509 to 794 s each on 16 vCPUs (AMD EPYC).", "r²SCAN+rVV10 relaxations of a coverage's candidates in our DFT code, with other functionals' single points (62 atoms): 2,875 s on 16 vCPUs (Intel Xeon).", "relaxations with a learned potential, and not DFT, 2 runs (62 atoms): 1 s each on one shared H100.", "HSE06 single points in our DFT code, from r²SCAN+rVV10's states (62 atoms): 97 s on one H100.", "a look for atoms to remove, on the learned potential PET-MAD-S (1.6): 24 s on 16 vCPUs (Intel Xeon).", "the RPA on PBEsol's orbitals, in our DFT code, 2 runs (60 to 62 atoms): 58 to 71 s each on one H100.", "the RPA on PBEsol's orbitals, in our DFT code (2 atoms): 13 s on one H200."]}